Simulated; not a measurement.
{"formula": "Li3Nb4O12", "space_group": "P1", "property": "vacancy", "of": {"defect": "O vacancy", "charge": 0}, "method": {"name": "r²SCAN supercell, relaxed in a fixed cell", "program": "dft", "known_error": "In 25 pure metals the vacancy's energy was 0.3 eV from the measured one on average and up to 1.1 eV off, and O's in twelve oxides 0.8 eV and up to 1.9; no alloy or metallic compound was checked, and of magnetic compounds only two oxides, whose O vacancies were 0.3 and 0.9 eV too high."}, "notes": ["Only the neutral defect was calculated, though in a crystal with a gap a charged one may cost less.", "An element's sites are numbered in the order in which the structure lists them.", "The remaining notes are on the crystal's structure and ground state.", "Where the moments lie on non-metals, the gap in r²SCAN can be far narrower than a hybrid functional's.", "r²SCAN can choose the wrong magnetic order, or give one to a crystal that really has none."], "caution": "The crystal's structure or ground state is in some doubt; see the notes after the results.", "structure": {"cell": {"a": 5.143, "b": 5.173, "c": 9.713, "alpha": 75.17, "beta": 75.68, "gamma": 60.61}, "sites": [["Li", "1a", 0, 0, 0], ["Li", "1a", 0.2585, 0.2605, 0.241], ["Li", "1a", 0.7341, 0.7716, 0.742], ["Nb", "1a", 0.0667, 0.1507, 0.6737], ["Nb", "1a", 0.34, 0.3749, 0.9183], ["Nb", "1a", 0.6149, 0.6181, 0.1674], ["Nb", "1a", 0.8779, 0.8717, 0.404], ["O", "1a", 0.0701, 0.4904, 0.5645], ["O", "1a", 0.0905, 0.7402, 0.8201], ["O", "1a", 0.2408, 0.8651, 0.3079], ["O", "1a", 0.3357, 0.1062, 0.8184], ["O", "1a", 0.3515, 0.5953, 0.0679], ["O", "1a", 0.4883, 0.8896, 0.5726], ["O", "1a", 0.6011, 0.9837, 0.0634], ["O", "1a", 0.6084, 0.2311, 0.3081], ["O", "1a", 0.7255, 0.3588, 0.8178], ["O", "1a", 0.8617, 0.6032, 0.3104], ["O", "1a", 0.8645, 0.0647, 0.5706], ["O", "1a", 0.9879, 0.3522, 0.066]], "relaxed_in": "r²SCAN", "starting_structure": "a calculated one from the Alexandria database"}, "values": {"formation_energy_with_its_atom_put_in_its_element_eV": null, "element_as": null, "change_of_net_moment_muB": null}, "ground_state": {"method": "r²SCAN", "program": "dft", "energy_above_hull_meV_per_atom": 87, "magnetic_order": "antiferromagnetic", "kind_of_order_is_decided_in_this_method": false}, "notes_on_the_results": {"notes": ["Its energy isn't settled. It changes the moments of atoms over 5.0 Å away by up to 0.7 μB, so the supercell has left the crystal's magnetic state. In a supercell of 114 atoms that repeats every 10.4 Å, the calculation gave −1.31 eV for the vacancy on O6, against O₂ molecules. The vacancy is set against the supercell relaxed without it, which lies 0.05 eV under the undistorted crystal. A lone vacancy's energy in this crystal may be very different, so nothing here counts as a value. A learned potential (PET-OMat) finds the crystal itself ready to distort, as DFT does, so DFT started from the undistorted crystal. Other minima weren't looked for, and one may be lower.", "The remaining notes are on the crystal's structure and ground state.", "The crystal's relaxation began in space group R3 with 19 atoms in the primitive cell, and didn't keep that symmetry.", "Against the structure on which the magnetic orders were first compared, the lowest one's relaxation strains the crystal by up to 1.3% and shifts atoms by up to 0.19 Å."]}, "run_times": {"this_property": ["The learned potential PET-OMat, relaxations of a supercell with a vacancy (113 atoms, 12 defect positions): 2.9 min on 16 vCPUs (Intel Xeon).", "r²SCAN relaxation in a fixed cell, 13 runs (8 k-points, spin-polarised): from 2.6 min (113 atoms, 11 steps) to 9.9 min (113 atoms, 20 steps) on 16 vCPUs, summing to 76 min.", "r²SCAN single point, 5 runs (spin-polarised): from 42 s (38 atoms, 24 k-points) to 11 min (114 atoms, 36 k-points) on 16 vCPUs (Intel Xeon), summing to 27 min.", "Together these used 28 vCPU-hours.", "Its runs, timed or not, include those on the perfect crystal, but not any shared ones behind its element's energy."]}}